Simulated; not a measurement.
{"formula": "CsRbAl2Br8", "space_group": "R-3", "property": "effective masses", "method": {"name": "r²SCAN+rVV10 without spin–orbit coupling or phonons, as the bare bands' conductivity masses, averaged over each edge's carriers at 300 K", "program": "The DFT code and BoltzTraP2 26.3.1", "known_error": "We have no test on bands as narrow as its holes', whose masses depend strongly on the functional, and whose real carriers often hop as small polarons, while in our tests the electrons' masses of 12 semiconductors were 8% off HSE06's."}, "notes": ["A carrier's mass is the harmonic mean over directions.", "The distance to the next band is the least at one k-point, among the states within 0.1 eV of the edge.", "Spin–orbit coupling splits a degenerate valence top, and can make the holes' density-of-states mass lighter.", "The remaining notes are on the crystal's structure and ground state.", "The gap of a halide in r²SCAN+rVV10 is typically 25 to 35% too narrow, by our tests."], "values": {"electron_mass_mₑ": 0.39, "electron_masses_by_direction_mₑ": {"in the ab plane": 0.37, "along c": 0.42}, "electron_density_of_states_mass_mₑ": 0.38, "effective_density_of_conduction_states_at_300_K_per_cm3": 5.9e+18, "conduction_bottom_at": "Γ", "distance_to_the_next_conduction_band_eV": 1.02, "hole_mass_mₑ": 7.9, "hole_masses_by_direction_mₑ": {"in the ab plane": 8.7, "along c": 6.8}, "hole_density_of_states_mass_mₑ": 12, "effective_density_of_valence_states_at_300_K_per_cm3": 1e+21, "valence_top_at": "Γ", "distance_to_the_next_valence_band_eV": 0.0}, "structure": {"cell": {"a": 7.122, "c": 29.514}, "sites": [["Cs", "3a", 0, 0, 0], ["Rb", "3b", 0, 0, 0.5], ["Al", "6c", 0, 0, 0.258], ["Br", "6c", 0, 0, 0.3361], ["Br", "18f", -0.0003, 0.4024, 0.4354]], "relaxed_in": "r²SCAN+rVV10", "starting_structure": "a calculated one from the Alexandria database"}, "ground_state": {"method": "r²SCAN+rVV10", "program": "dft", "energy_above_hull_meV_per_atom": 7, "magnetic_order": "none"}, "notes_on_the_results": {"notes": ["Two bands meet at the valence top, to within 5 meV."]}, "run_times": {"this_property": ["r²SCAN+rVV10 single point with band energies, 5 runs (12 atoms, 25 k-points): from 5 s (bands at 35 k-points) to 38 s (bands at 320 k-points) on 16 vCPUs, summing to 72 s.", "BoltzTraP2, band interpolation and Boltzmann transport (12 atoms, 9 bands, 539 irreducible k-points): 6 s on 4 vCPUs (Intel Xeon).", "Together these used 20 vCPU-minutes."]}}